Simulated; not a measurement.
{"material": "amorphous Al₂O₃ on monolayer MoSe₂", "family": "amorphous insulators on monolayer channels", "design": {"channel": "MoSe2", "host": "Al", "guest": null, "share": 0.5, "nitrogen": 0}, "what": "one periodic stack of amorphous Al₂O₃ and monolayer MoSe₂, with two interfaces", "formula": "Al58Mo12H8O91Se24", "method": "A stack is periodic, with one perfect trigonal prismatic sheet of 12 formula units between the two faces of a film of the insulator. The film was melted and quenched alone by the learned potential PET-MAD, with every mass set to 25 u, and four hydrogens on each face, which extra anions balance (two H₂O in an oxide). Restraints kept it within 21 Å, the anions apart, and each hydrogen on an anion near its face. That potential, with D3's dispersion, laid the sheet on the film and set the stack's height. Then r²SCAN+rVV10 relaxed its atoms for up to about eight steps at Γ, and r²SCAN at one other k-point lined up the sheet and the film's middle by the potentials at their atoms. The insulator's edges are medians over 6 cells of the glass alone, which PET-MAD quenched and r²SCAN relaxed. They are from PBE0 with 1/ε∞ of exact exchange, in one snapshot of PET-MAD's zero-point and 300 K vibrations. The sheet is cut from the 2H crystal, as r²SCAN+rVV10 relaxes that. Its edges are the free sheet's in HSE06, each moved as spin–orbit coupling moves r²SCAN's. The code is our DFT code, but for the crystal, the spin–orbit shifts and the glass's ε∞, which are VASP's.", "check_against_measurements": {"summary": "This method failed its check, against 20 barriers for holes by photoemission on MoS₂ and WS₂ of one or more layers. A change of insulator was 1.31 eV off (root mean square), where 0.5 was allowed and predicting no change gives 1.28. The values were 1.0 eV off, and the worst, one each of TiO₂ and ZnO, 2.5 eV. Three changes of channel on silica were 0.95 eV off, against 0.57. Six conduction edges by internal photoemission were from 0.4 eV too low to 1.4 eV too high. These figures are from before hydrogen was tethered to the anions in the melt. The channel's gap, which the barrier for electrons subtracts, is unchecked, as are the density, the permittivity and the bonds.", "properties": {}}, "caveats": ["The barriers rest on the dipoles of the film's faces, which the potential and the assumed amount of hydrogen set, and the standard errors leave that out. The potential feels no long-range field, and nothing keeps a film unpolarised. So a stack's barriers are for the film's middle, between faces whose own can differ by 2 eV. An insulator that is grown on a sheet may meet it quite differently, and its screening of the sheet's gap isn't included.", "A stack has a gap if r²SCAN gives it over 0.3 eV at its one k-point. The others are averaged in, and the mean is unsound if they are the majority.", "By our own rule, a cell is partly crystallised if its cations' strongest Bragg peak is over half a perfect crystal's. Glassy ones have 0.15 to 0.4 of it, and some lie between.", "The hybrid's gaps of these glasses can miss those of real films by about 2 eV either way. Silica's is 9.9 eV against a measured 8.9 (Afanas'ev and Stesmans, 2000).", "The quick quench leaves defects in some films, such as molecules of water, or silicon with under four anions."], "this_stack": {"electron_barrier_ev": 1.252, "hole_barrier_ev": 4.199, "r2scan_gap_at_one_k_point_ev": 1.996}, "mean_of_all_stacks": {"electron_barrier_ev": 1.674, "hole_barrier_ev": 3.777, "percent_with_a_gap": 100.0}, "partly_crystallised": false, "strongest_bragg_peak_of_the_cations": 0.311, "closest_pair_across_without_hydrogen": {"atoms": "Se–O", "angstrom": 3.02}, "hydrogens_on_no_anion": 0, "quench_ps": 14.7, "structure_from_learned_potential": {"lattice_angstrom": [[11.46, 0.0, 0.0], [-5.73, 9.924, 0.0], [0.0, 0.0, 26.592]], "sites_fractional": [["Mo", 0.1792, 0.6808, 0.0587], ["Se", 0.8466, 0.346, 0.9979], ["Se", 0.846, 0.3471, 0.1223], ["Mo", 0.3457, 0.0146, 0.0587], ["Se", 0.0112, 0.6791, 0.9968], ["Se", 0.0139, 0.6807, 0.1211], ["Mo", 0.1787, 0.1802, 0.0598], ["Se", 0.8452, 0.8465, 0.9975], ["Se", 0.8458, 0.8459, 0.1218], ["Mo", 0.3464, 0.5141, 0.0597], ["Se", 0.0123, 0.1801, 0.9977], ["Se", 0.0122, 0.1796, 0.1223], ["Mo", 0.5128, 0.8474, 0.0593], ["Se", 0.1787, 0.5122, 0.9974], ["Se", 0.1799, 0.5154, 0.1217], ["Mo", 0.5131, 0.3476, 0.0595], ["Se", 0.1769, 0.0127, 0.9975], ["Se", 0.179, 0.0129, 0.1215], ["Mo", 0.6794, 0.6796, 0.0595], ["Se", 0.3459, 0.3477, 0.9978], ["Se", 0.346, 0.3472, 0.1219], ["Mo", 0.8458, 0.0131, 0.0599], ["Se", 0.5129, 0.68, 0.9973], ["Se", 0.5131, 0.6811, 0.1215], ["Mo", 0.6802, 0.1804, 0.0598], ["Se", 0.3467, 0.8478, 0.9965], ["Se", 0.3451, 0.8484, 0.1201], ["Mo", 0.8462, 0.5129, 0.0597], ["Se", 0.5143, 0.1818, 0.9971], ["Se", 0.512, 0.18, 0.1214], ["Mo", 0.0117, 0.8459, 0.0594], ["Se", 0.6797, 0.5131, 0.9972], ["Se", 0.6801, 0.5137, 0.1219], ["Mo", 0.0122, 0.3462, 0.0602], ["Se", 0.6802, 0.0141, 0.9974], ["Se", 0.6783, 0.0128, 0.1219], ["O", 0.9539, 0.3379, 0.6101], ["Al", 0.9926, 0.9424, 0.3573], ["Al", 0.2116, 0.8436, 0.5379], ["O", 0.2998, 0.1848, 0.3913], ["O", 0.8879, 0.008, 0.377], ["Al", 0.3542, 0.4676, 0.3115], ["O", 0.3508, 0.8674, 0.3489], ["O", 0.8442, 0.3995, 0.5464], ["O", 0.1606, 0.737, 0.4893], ["O", 0.418, 0.691, 0.6241], ["O", 0.4903, 0.8852, 0.4967], ["O", 0.9705, 0.6092, 0.6235], ["Al", 0.0181, 0.6009, 0.6909], ["Al", 0.7281, 0.9305, 0.4035], ["Al", 0.5178, 0.0024, 0.7292], ["Al", 0.987, 0.6689, 0.3595], ["O", 0.6292, 0.0193, 0.4041], ["O", 0.2828, 0.3262, 0.8214], ["Al", 0.3134, 0.9917, 0.7866], ["Al", 0.0603, 0.3595, 0.6676], ["O", 0.648, 0.1766, 0.7472], ["O", 0.4142, 0.4808, 0.5613], ["Al", 0.08, 0.0152, 0.5307], ["O", 0.131, 0.8764, 0.6634], ["O", 0.5463, 0.3155, 0.6986], ["Al", 0.2957, 0.6192, 0.2488], ["O", 0.2935, 0.0485, 0.2922], ["Al", 0.2629, 0.4231, 0.7708], ["Al", 0.4866, 0.445, 0.5057], ["O", 0.8995, 0.2103, 0.701], ["O", 0.8896, 0.2506, 0.3416], ["O", 0.5578, 0.557, 0.6504], ["O", 0.3828, 0.4798, 0.3825], ["O", 0.1365, 0.929, 0.7656], ["O", 0.09, 0.1026, 0.3255], ["O", 0.755, 0.3341, 0.4069], ["O", 0.3969, 0.8867, 0.776], ["Al", 0.5288, 0.817, 0.6737], ["O", 0.267, 0.5629, 0.7946], ["O", 0.8845, 0.7633, 0.3472], ["Al", 0.7049, 0.6658, 0.3467], ["Al", 0.221, 0.3469, 0.5611], ["O", 0.3446, 0.0161, 0.5351], ["O", 0.1315, 0.6841, 0.7471], ["O", 0.8673, 0.7942, 0.6235], ["Al", 0.031, 0.3053, 0.4587], ["Al", 0.513, 0.6256, 0.5979], ["Al", 0.667, 0.3502, 0.5321], ["O", 0.3852, 0.0049, 0.4372], ["Al", 0.7435, 0.4795, 0.4276], ["O", 0.9122, 0.9781, 0.5418], ["Al", 0.8036, 0.7687, 0.6873], ["O", 0.7123, 0.2214, 0.6384], ["Al", 0.2831, 0.6906, 0.3602], ["O", 0.6861, 0.6555, 0.7367], ["Al", 0.7744, 0.2574, 0.7009], ["Al", 0.2623, 0.3116, 0.6799], ["O", 0.0305, 0.4542, 0.4733], ["O", 0.9123, 0.5141, 0.324], ["O", 0.4008, 0.7676, 0.2187], ["O", 0.1495, 0.3406, 0.7212], ["O", 0.6538, 0.3189, 0.3106], ["O", 0.2958, 0.1767, 0.8938], ["O", 0.128, 0.0148, 0.4699], ["Al", 0.4488, 0.9109, 0.4062], ["O", 0.2175, 0.1427, 0.6988], ["O", 0.1116, 0.2777, 0.4088], ["Al", 0.79, 0.5903, 0.7567], ["O", 0.7278, 0.9048, 0.469], ["O", 0.5215, 0.6288, 0.4759], ["Al", 0.3823, 0.1701, 0.6797], ["O", 0.3835, 0.2944, 0.6351], ["O", 0.0594, 0.281, 0.5232], ["Al", 0.0079, 0.7761, 0.6146], ["O", 0.3945, 0.3317, 0.3085], ["O", 0.18, 0.3382, 0.6285], ["O", 0.3289, 0.3542, 0.4776], ["O", 0.6573, 0.4638, 0.4853], ["O", 0.4897, 0.2958, 0.5413], ["O", 0.637, 0.7677, 0.562], ["Al", 0.2417, 0.0292, 0.4255], ["O", 0.3349, 0.6199, 0.3146], ["O", 0.6404, 0.7565, 0.381], ["O", 0.8913, 0.5689, 0.2213], ["Al", 0.5746, 0.4107, 0.3197], ["O", 0.0823, 0.8736, 0.5605], ["O", 0.565, 0.4233, 0.8634], ["O", 0.4289, 0.1772, 0.8061], ["Al", 0.5628, 0.2657, 0.7601], ["O", 0.1842, 0.5144, 0.5623], ["O", 0.6576, 0.5098, 0.3795], ["O", 0.2437, 0.7827, 0.5966], ["Al", 0.7932, 0.886, 0.5952], ["Al", 0.7178, 0.1841, 0.4377], ["O", 0.1615, 0.354, 0.3128], ["O", 0.1239, 0.544, 0.2491], ["Al", 0.409, 0.2862, 0.8504], ["O", 0.841, 0.0414, 0.6285], ["Al", 0.0122, 0.412, 0.5431], ["O", 0.8696, 0.4339, 0.6923], ["Al", 0.007, 0.5877, 0.2668], ["Al", 0.2992, 0.9088, 0.6443], ["O", 0.2013, 0.8471, 0.8364], ["O", 0.9145, 0.6096, 0.4241], ["Al", 0.2426, 0.6275, 0.612], ["O", 0.8189, 0.4375, 0.8877], ["Al", 0.5776, 0.7941, 0.5026], ["Al", 0.0182, 0.2097, 0.3483], ["O", 0.6875, 0.4289, 0.6013], ["O", 0.6782, 0.807, 0.6592], ["O", 0.5948, 0.5697, 0.2985], ["Al", 0.8243, 0.0298, 0.6945], ["Al", 0.064, 0.7589, 0.79], ["O", 0.919, 0.9424, 0.7104], ["O", 0.4039, 0.7354, 0.4097], ["O", 0.3521, 0.4982, 0.2412], ["O", 0.6953, 0.4262, 0.7815], ["O", 0.1334, 0.9147, 0.3763], ["O", 0.1393, 0.5488, 0.667], ["O", 0.3918, 0.4297, 0.729], ["O", 0.6517, 0.9698, 0.7118], ["O", 0.6229, 0.1912, 0.4905], ["O", 0.8615, 0.1726, 0.4564], ["Al", 0.5586, 0.4053, 0.6412], ["Al", 0.8066, 0.1657, 0.604], ["Al", 0.2853, 0.3221, 0.4159], ["Al", 0.4833, 0.6367, 0.4125], ["O", 0.3721, 0.0762, 0.6258], ["O", 0.4248, 0.8927, 0.6751], ["O", 0.892, 0.6504, 0.8118], ["O", 0.095, 0.7458, 0.3018], ["O", 0.3947, 0.0643, 0.7254], ["O", 0.9101, 0.6859, 0.7106], ["Al", 0.2697, 0.1654, 0.3225], ["O", 0.4489, 0.6978, 0.7237], ["Al", 0.8329, 0.0513, 0.5057], ["Al", 0.354, 0.1623, 0.572], ["Al", 0.2285, 0.8998, 0.3221], ["O", 0.7433, 0.0853, 0.5484], ["Al", 0.8018, 0.341, 0.339], ["Al", 0.5197, 0.5916, 0.7136], ["O", 0.2048, 0.1688, 0.56], ["Al", 0.0622, 0.6109, 0.4492], ["Al", 0.8388, 0.4245, 0.6169], ["Al", 0.7292, 0.4761, 0.8472], ["Al", 0.3088, 0.7057, 0.7605], ["Al", 0.4757, 0.0304, 0.4972], ["Al", 0.0921, 0.9744, 0.7089], ["O", 0.1272, 0.6413, 0.3871], ["H", 0.4382, 0.5265, 0.2257], ["H", 0.1254, 0.4001, 0.2926], ["H", 0.7987, 0.5186, 0.2316], ["H", 0.4045, 0.8508, 0.2267], ["H", 0.1842, 0.8686, 0.8696], ["H", 0.9146, 0.4765, 0.8842], ["H", 0.3244, 0.1639, 0.9262], ["H", 0.2157, 0.2968, 0.8478]]}, "structure_after_r2scan": {"lattice_angstrom": [[11.46, 0.0, 0.0], [-5.73, 9.924, 0.0], [0.0, 0.0, 26.592]], "sites_fractional": [["Mo", 0.2429, 0.7315, 0.0634], ["Se", 0.9103, 0.3974, 0.0014], ["Se", 0.909, 0.3977, 0.1267], ["Mo", 0.4108, 0.0657, 0.0633], ["Se", 0.0759, 0.7307, 0.001], ["Se", 0.0763, 0.7295, 0.1265], ["Mo", 0.2423, 0.2313, 0.0642], ["Se", 0.9098, 0.8976, 0.0015], ["Se", 0.9084, 0.896, 0.1265], ["Mo", 0.4102, 0.5645, 0.0633], ["Se", 0.0761, 0.2309, 0.0014], ["Se", 0.0758, 0.2309, 0.1269], ["Mo", 0.5766, 0.8972, 0.0633], ["Se", 0.2422, 0.5636, 0.0013], ["Se", 0.2434, 0.5649, 0.1256], ["Mo", 0.5764, 0.3974, 0.0628], ["Se", 0.2414, 0.063, 0.0028], ["Se", 0.2431, 0.0639, 0.1264], ["Mo", 0.7421, 0.7305, 0.0633], ["Se", 0.4085, 0.3968, 0.0009], ["Se", 0.4113, 0.3982, 0.1258], ["Mo", 0.91, 0.0642, 0.064], ["Se", 0.5761, 0.7306, 0.0007], ["Se", 0.576, 0.7308, 0.1262], ["Mo", 0.743, 0.2312, 0.0635], ["Se", 0.4099, 0.8981, 0.0008], ["Se", 0.4104, 0.8999, 0.1249], ["Mo", 0.9098, 0.5639, 0.0637], ["Se", 0.5769, 0.2313, 0.0003], ["Se", 0.5769, 0.232, 0.1259], ["Mo", 0.0752, 0.8958, 0.0642], ["Se", 0.7436, 0.5646, 0.0007], ["Se", 0.7419, 0.5634, 0.1254], ["Mo", 0.0755, 0.3968, 0.0641], ["Se", 0.744, 0.0645, 0.0012], ["Se", 0.7424, 0.0642, 0.1261], ["O", 0.9378, 0.3242, 0.6089], ["Al", 0.9867, 0.9327, 0.3573], ["Al", 0.1975, 0.8333, 0.5383], ["O", 0.2928, 0.1776, 0.3905], ["O", 0.8771, 0.9969, 0.3751], ["Al", 0.3143, 0.4431, 0.3105], ["O", 0.341, 0.8564, 0.3522], ["O", 0.8296, 0.3874, 0.5457], ["O", 0.1436, 0.7237, 0.4906], ["O", 0.4021, 0.6791, 0.623], ["O", 0.4764, 0.8736, 0.4894], ["O", 0.9552, 0.5984, 0.6223], ["Al", 0.0001, 0.5887, 0.6901], ["Al", 0.7143, 0.9167, 0.3999], ["Al", 0.5005, 0.9897, 0.7284], ["Al", 0.9782, 0.6555, 0.3599], ["O", 0.6181, 0.0069, 0.4026], ["O", 0.2748, 0.324, 0.8206], ["Al", 0.2967, 0.9808, 0.7859], ["Al", 0.0437, 0.3479, 0.667], ["O", 0.6295, 0.1635, 0.7456], ["O", 0.3997, 0.4698, 0.5599], ["Al", 0.0658, 0.0052, 0.5294], ["O", 0.1124, 0.8651, 0.663], ["O", 0.5291, 0.3024, 0.6986], ["Al", 0.2722, 0.606, 0.2466], ["O", 0.2874, 0.0397, 0.2925], ["Al", 0.2465, 0.4134, 0.7701], ["Al", 0.4735, 0.434, 0.5044], ["O", 0.8834, 0.1973, 0.7], ["O", 0.8684, 0.2324, 0.3438], ["O", 0.543, 0.5458, 0.6493], ["O", 0.3616, 0.4641, 0.3798], ["O", 0.1185, 0.916, 0.7653], ["O", 0.0826, 0.0925, 0.3261], ["O", 0.7408, 0.3244, 0.4064], ["O", 0.3817, 0.8754, 0.776], ["Al", 0.5131, 0.8058, 0.6721], ["O", 0.2487, 0.5534, 0.7928], ["O", 0.8813, 0.7542, 0.3483], ["Al", 0.7029, 0.6557, 0.3436], ["Al", 0.2077, 0.3346, 0.5608], ["O", 0.3332, 0.0038, 0.5352], ["O", 0.1128, 0.6734, 0.7463], ["O", 0.85, 0.7817, 0.6214], ["Al", 0.0177, 0.2927, 0.4586], ["Al", 0.4979, 0.6146, 0.5967], ["Al", 0.6528, 0.3383, 0.5312], ["O", 0.3744, 0.9966, 0.4372], ["Al", 0.7267, 0.4682, 0.4262], ["O", 0.8967, 0.9659, 0.5398], ["Al", 0.786, 0.7555, 0.6852], ["O", 0.6956, 0.2055, 0.6368], ["Al", 0.269, 0.6794, 0.3605], ["O", 0.6693, 0.6459, 0.7357], ["Al", 0.757, 0.2426, 0.6993], ["Al", 0.2458, 0.3006, 0.6795], ["O", 0.0155, 0.4409, 0.473], ["O", 0.9002, 0.5024, 0.323], ["O", 0.3885, 0.7618, 0.2257], ["O", 0.1327, 0.3296, 0.7206], ["O", 0.6366, 0.3023, 0.3117], ["O", 0.2779, 0.1776, 0.8917], ["O", 0.118, 0.0089, 0.4688], ["Al", 0.4373, 0.8941, 0.4105], ["O", 0.2004, 0.1315, 0.6985], ["O", 0.0962, 0.263, 0.4084], ["Al", 0.7738, 0.5825, 0.7564], ["O", 0.7135, 0.8893, 0.4657], ["O", 0.5105, 0.6142, 0.4725], ["Al", 0.3653, 0.1584, 0.6796], ["O", 0.368, 0.2833, 0.6348], ["O", 0.0485, 0.2715, 0.5231], ["Al", 0.9918, 0.7652, 0.6134], ["O", 0.3818, 0.3271, 0.3063], ["O", 0.1646, 0.3269, 0.6279], ["O", 0.3162, 0.3423, 0.4764], ["O", 0.6433, 0.4522, 0.4846], ["O", 0.4755, 0.2831, 0.5405], ["O", 0.6197, 0.7563, 0.5595], ["Al", 0.2337, 0.0223, 0.4251], ["O", 0.2996, 0.5957, 0.3136], ["O", 0.6298, 0.743, 0.3764], ["O", 0.8858, 0.5974, 0.2239], ["Al", 0.5659, 0.4028, 0.3156], ["O", 0.0688, 0.8649, 0.5599], ["O", 0.5569, 0.4142, 0.8599], ["O", 0.4147, 0.1668, 0.8047], ["Al", 0.5519, 0.2587, 0.7604], ["O", 0.1687, 0.5059, 0.5621], ["O", 0.6385, 0.5, 0.3792], ["O", 0.2282, 0.7733, 0.5973], ["Al", 0.7763, 0.8746, 0.5935], ["Al", 0.7056, 0.1729, 0.4355], ["O", 0.1294, 0.3309, 0.3105], ["O", 0.1002, 0.5325, 0.243], ["Al", 0.3981, 0.279, 0.8496], ["O", 0.8288, 0.0303, 0.6273], ["Al", 0.9989, 0.4009, 0.5427], ["O", 0.8545, 0.4191, 0.6897], ["Al", 0.9934, 0.5845, 0.2655], ["Al", 0.2815, 0.8981, 0.6456], ["O", 0.1848, 0.8463, 0.8363], ["O", 0.8994, 0.5961, 0.4238], ["Al", 0.2267, 0.6177, 0.6118], ["O", 0.8034, 0.4154, 0.8849], ["Al", 0.5624, 0.7786, 0.4988], ["Al", 0.9959, 0.1881, 0.349], ["O", 0.672, 0.4151, 0.6013], ["O", 0.6618, 0.7957, 0.6568], ["O", 0.6247, 0.5648, 0.2903], ["Al", 0.8087, 0.0175, 0.6932], ["Al", 0.0488, 0.7486, 0.7912], ["O", 0.9016, 0.9288, 0.7091], ["O", 0.3939, 0.7179, 0.408], ["O", 0.3306, 0.4856, 0.2426], ["O", 0.6875, 0.4171, 0.7797], ["O", 0.1279, 0.9084, 0.3763], ["O", 0.1234, 0.5381, 0.6666], ["O", 0.3748, 0.4195, 0.7276], ["O", 0.6356, 0.9588, 0.7098], ["O", 0.6119, 0.1802, 0.4896], ["O", 0.8478, 0.1604, 0.4567], ["Al", 0.5434, 0.3935, 0.6411], ["Al", 0.7908, 0.1515, 0.6021], ["Al", 0.2703, 0.3092, 0.4152], ["Al", 0.4741, 0.6202, 0.4083], ["O", 0.3551, 0.0642, 0.6256], ["O", 0.4072, 0.8785, 0.6747], ["O", 0.876, 0.6407, 0.8116], ["O", 0.0914, 0.7348, 0.3039], ["O", 0.3717, 0.0454, 0.7233], ["O", 0.8894, 0.6701, 0.7084], ["Al", 0.2632, 0.1571, 0.3218], ["O", 0.4337, 0.6873, 0.7225], ["Al", 0.8137, 0.0344, 0.5037], ["Al", 0.3403, 0.1508, 0.5717], ["Al", 0.2243, 0.8913, 0.3228], ["O", 0.7222, 0.0626, 0.5479], ["Al", 0.7868, 0.3286, 0.3384], ["Al", 0.5032, 0.5805, 0.7125], ["O", 0.1911, 0.1572, 0.5594], ["Al", 0.0461, 0.598, 0.4502], ["Al", 0.8243, 0.4126, 0.616], ["Al", 0.723, 0.4676, 0.8458], ["Al", 0.2925, 0.6958, 0.7586], ["Al", 0.464, 0.0215, 0.4966], ["Al", 0.0748, 0.963, 0.7088], ["O", 0.1146, 0.6292, 0.3891], ["H", 0.3944, 0.4815, 0.2203], ["H", 0.0919, 0.3775, 0.2916], ["H", 0.8021, 0.5869, 0.2365], ["H", 0.3754, 0.8355, 0.2174], ["H", 0.2165, 0.8229, 0.866], ["H", 0.8981, 0.4501, 0.8884], ["H", 0.2779, 0.1292, 0.921], ["H", 0.212, 0.2962, 0.8485]]}, "definitions": "The barrier for holes is the channel's valence edge less the insulator's, and that for electrons is the insulator's conduction edge less the channel's. By our own rule, the glass's valence edge passes over one filled level for every 20 anions, which in oxides usually puts it 0.2 to 0.7 eV under the highest, and with nitrogen can put it further. Its conduction edge passes over up to as many empty levels that are spread over fewer than ten atoms.", "run_times": ["r²SCAN and HSE06 on the channel in our DFT code, 2 runs (3 to 12 atoms): 10 to 58 s each on 16 vCPUs (AMD EPYC).", "melt, quench and vibrations of the glass with PET-MAD, 6 runs (125 atoms): 1,840 to 2,189 s each on 4 vCPUs (Intel Xeon).", "r²SCAN relaxation of the glass in our DFT code, 6 runs (125 atoms): 111 to 282 s each on 16 vCPUs (AMD EPYC, Intel Xeon).", "levels of the glass in our DFT code, once with HSE06 and twice with dielectric-dependent PBE0, 6 runs (125 atoms): 141 to 354 s each on 16 vCPUs (AMD EPYC, Intel Xeon).", "melt and quench of the film with PET-MAD, 16 runs (157 atoms): 1,715 to 5,771 s each on 4 vCPUs (AMD EPYC).", "relaxation of the sheet on the film with PET-MAD and D3, 16 runs (193 atoms): 701 to 1,358 s each on 4 vCPUs (AMD EPYC).", "r²SCAN+rVV10 relaxation of the stack in our DFT code, 16 runs (193 atoms): 76 to 397 s each on 16 vCPUs (AMD EPYC, Intel Xeon)."]}